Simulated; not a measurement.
{"formula": "Ni3(PO4)2·8H2O", "space_group": "C2/m", "property": "band gap and magnetic moments under pressure", "method": {"name": "r²SCAN+U+rVV10 (U = 2.4 eV on Ni), from cells of slightly less and more volume with the shape and atoms relaxed, at 0 K", "program": "dft", "known_error": "In our tests of r²SCAN on nine mostly stiff crystals without moments, the gap's dE/d ln V was on average 1.0 eV from the measured one and its dE/dP 7 meV per GPa, though a soft crystal's error per GPa can be many times that, and those tests say nothing of a magnet's slopes."}, "notes": ["Its molecules, chains or layers are only weakly bound to one another, so the modulus, and any slope per GPa, is rough.", "The remaining notes are on the crystal's structure and ground state.", "In our tests on oxides of divalent Mn or Ni, the gap in r²SCAN with a U was mostly too narrow, by up to 1.8 eV.", "r²SCAN+U+rVV10 can choose the wrong magnetic order, or give one to a crystal that really has none."], "caution": "Some of these results are doubtful; see the notes after them.", "values": {"gap_slope_with_pressure_meV_per_GPa": 13.1, "gap_slope_with_log_volume_eV": -0.7, "least_direct_gap_slope_with_log_volume_eV": -0.7, "log_moment_slope_with_log_volume": -0.01, "hydrostatic_bulk_modulus_GPa": 53.4}, "structure": {"cell": {"a": 9.88, "b": 12.878, "c": 4.61, "beta": 104.67}, "sites": [["Ni", "2a", 0, 0, 0], ["Ni", "4g", 0, 0.3871, 0], ["H", "8j", 0.0365, 0.2162, 0.2765], ["H", "8j", 0.1248, 0.0824, 0.6389], ["H", "8j", 0.1287, 0.3018, 0.4839], ["H", "8j", 0.1887, 0.1298, 0.9592], ["P", "4i", 0.3141, 0, 0.3841], ["O", "4i", 0.1557, 0, 0.3818], ["O", "4i", 0.3967, 0, 0.7154], ["O", "8j", 0.0985, 0.1166, 0.8102], ["O", "8j", 0.1031, 0.2727, 0.2798], ["O", "8j", 0.1572, 0.3995, 0.7724]], "relaxed_in": "r²SCAN+U+rVV10 (U = 2.4 eV on Ni)", "starting_structure": "a measured one from the Crystallography Open Database"}, "ground_state": {"method": "r²SCAN+U+rVV10", "program": "dft", "energy_above_hull_meV_per_atom": 0, "band_gap_eV": 4.34, "magnetic_order": "antiferromagnetic"}, "notes_on_the_results": {"notes": ["With 2% less and more volume (steps of 0.02 in ln V), and the shape and atoms relaxed, in the same magnetic order, the pressure changes by +1.14 and −1.00 GPa, which is a bulk modulus of 53.4 GPa. Each 1% of volume changes a by 0.26%, b by 0.61% and c by 0.15%, and the angles too.", "The r²SCAN+U+rVV10 gap changes by +14 meV when squeezed and by −14 meV when stretched, so dE/d ln V is −0.70 eV and dE/dP is 13.1 meV per GPa.", "The gap stays direct, so the least direct gap has nearly the same slope.", "The integral of the spin density's size, which is 0.17 μB per atom, changes by +0.02% when squeezed and by −0.02% when stretched, so d ln m/d ln V is −0.01.", "A slope of under 1 eV in the volume is within the method's error, so even its sign is unsure."]}, "run_times": {"this_property": ["r²SCAN+U+rVV10 relaxation in a fixed cell, 7 runs (74 atoms, 84 k-points, spin-polarised): from 86 s (2 steps) to 3.3 min (4 steps) on 16 vCPUs (AMD EPYC), summing to 16 min.", "r²SCAN+U+rVV10 single point with band energies, 3 runs (74 atoms, 84 k-points, spin-polarised): from 61 s (bands at 38 k-points) to 72 s (bands at 53 k-points) on 16 vCPUs (AMD EPYC), summing to 3.3 min.", "Together these used 5.0 vCPU-hours."]}}